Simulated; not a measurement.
{"formula": "La2Ni4InAs3", "space_group": "P-4m2", "property": "orbital make-up of the electronic states", "method": {"name": "r²SCAN, with Löwdin's projections of the states", "program": "our DFT code", "known_error": "In our tests on 61 crystals, our DFT code and VASP agreed within 0.05 eV on a centre and 1 point on a share nine times in ten, but another choice of orbitals often changes a share by 10 to 60% of itself, and typically moves a centre by 0.1 eV, or by 0.3 for an early metal's d and 0.7 for a metal's p."}, "notes": ["Our DFT code projects the states on free atoms' orbitals, made orthogonal by Löwdin's method, and our own script averages over energy, so counts and shares are approximate.", "A shell's centre is the mean energy of the middle 80% of its filled states, over all its element's atoms, and its marks are the means around their 10% and 90% points. Its count includes its share of the bonds, so a formally empty shell has one too.", "Energies are from the Fermi level, and states are counted down to −12 eV, or −17 for La 5d, In 5s, In 5p, As 4s and As 4p. A shell may have gaps between its marks, so its centre is a mean and needn't be a level. Weight in a distant band can pull a mark far out, and the centre too.", "Densities of states are of both spins, and are converged to about 5%, except beside narrow peaks and in dips. Those at the Fermi level are averaged over about 0.1 eV, so beside a steep edge they take in its tail.", "The rest of the states lies in shells that aren't named, such as most elements' outer s, or in no orbital, as between the atoms. Most metals' empty p shells aren't projected on, so their neighbours' counts and shares take in part of that weight.", "The d shell of La is wide enough to take in part of the neighbours' states, so its weight in the filled states and at the Fermi level can be too high.", "The f shell of La is empty in the free atom, so its count is mixed in from other states, and its weight in the filled states and at the Fermi level depends much on the projection.", "These states are calculated without spin–orbit coupling, which would split In 5p."], "structure": {"cell": {"a": 4.206, "c": 9.997}, "sites": [["La", "2g", 0, 0.5, 0.2336], ["Ni", "1a", 0, 0, 0], ["Ni", "1b", 0.5, 0.5, 0], ["Ni", "2g", 0, 0.5, 0.6402], ["In", "1c", 0.5, 0.5, 0.5], ["As", "1d", 0, 0, 0.5], ["As", "2g", 0, 0.5, 0.8765]], "relaxed_in": "r²SCAN", "starting_structure": "a calculated one from the Alexandria database"}, "values": {"filled_shells": {"La 5d": {"electrons_per_atom": 2.3, "centre_eV": -2.82, "lower_mark_eV": null, "upper_mark_eV": -0.4}, "La 4f": {"electrons_per_atom": 0.2, "centre_eV": -1.85, "lower_mark_eV": -4.8, "upper_mark_eV": -0.2}, "Ni 3d": {"electrons_per_atom": 8.9, "centre_eV": -1.82, "lower_mark_eV": -3.4, "upper_mark_eV": -0.7}, "In 5s": {"electrons_per_atom": 1.2, "centre_eV": -6.01, "lower_mark_eV": -8.7, "upper_mark_eV": -1.9}, "In 5p": {"electrons_per_atom": 2.1, "centre_eV": null, "lower_mark_eV": null, "upper_mark_eV": -0.5}, "As 4s": {"electrons_per_atom": 1.5, "centre_eV": -11.69, "lower_mark_eV": -12.3, "upper_mark_eV": -7.9}, "As 4p": {"electrons_per_atom": 3.7, "centre_eV": -4.0, "lower_mark_eV": -5.9, "upper_mark_eV": -1.3}}, "states_at_the_fermi_level_per_eV_per_atom": 0.5, "mean_states_per_eV_per_atom_in_ranges_from_the_fermi_level": {"−1.5 to 0 eV": 0.96, "−0.3 to 0 eV": 0.61, "0 to 0.3 eV": 0.47, "0 to 1.5 eV": 0.33}, "shares_at_the_fermi_level_percent": {"Ni 3d": 46, "La 5d": 18, "As 4p": 18, "In 5p": 6, "La 4f": 4, "As 4s": 2, "In 5s": 2, "the rest": 6}, "states_at_the_fermi_level_per_eV_per_atom_of_its_element": {"La 5d": 0.45, "La 4f": 0.093, "Ni 3d": 0.57, "In 5s": 0.082, "In 5p": 0.3, "As 4s": 0.028, "As 4p": 0.29}}, "ground_state": {"method": "r²SCAN", "program": "our DFT code", "energy_above_hull_meV_per_atom": 77, "magnetic_order": "none"}, "notes_on_the_results": {"notes": ["Part of In 5p lies far down, among the s bands, which pull its lower mark down to −10.3 eV, and can pull its centre too, which comes out at −3.48 eV, so neither is given as a value.", "Part of La 5d lies far down, among the s bands, which pull its lower mark down to −8.6 eV, so that isn't given as a value.", "Within 1.5 eV of the Fermi level the density of states, per eV and atom and averaged over about 0.1 eV, is highest (2.18) at the lower end of that range. Within 1.5 eV of the Fermi level it is lowest (0.083) at +1.15 eV."]}, "run_times": {"this_property": ["Our DFT code, r²SCAN single point with density of states (10 atoms, 324 k-points, 1,792-point k-mesh for the density of states): 38 s on 16 vCPUs (AMD EPYC)."]}}